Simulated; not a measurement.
{"material": "amorphous Ca₆₄Ti₂₆La₁₀", "nominal_atomic_percent": {"Ca": 64.0, "La": 10.0, "Ti": 26.0}, "how_its_cells_were_made": "The learned potential PET-MAD-S 1.6 cooled 6 melts of about 100 atoms (starting temperature 1600 to 1800 K) at 17 to 20 K/ps, with its pressure corrected to DFT's, to 45% of their starting temperature, and then to 300 K in a few ps. VASP, in r²SCAN at one k-point, without spin, then relaxed each glass's atoms and volume at 0 K. So fast a quench leaves more disorder than a real glass has, and the composition may really crystallise or unmix.", "caution": "Some of these results are doubtful; see the notes after them.", "cell": "Number 2 of 6. One cell's values scatter about the glass's.", "atoms_in_the_cell": {"Ca": 64, "La": 10, "Ti": 26}, "structure": {"method": "A learned potential's quench, relaxed in r²SCAN by VASP.", "cubic_cell_side_angstrom": 15.326, "positions_angstrom": {"Ca": [[15.29, 1.48, 4.01], [6.75, 8.96, 3.85], [4.12, 6.49, 4.79], [1.08, 4.61, 5.56], [2.02, 1.42, 7.87], [3.38, 5.03, 8.4], [10.64, 8.22, 13.12], [11.56, 1.41, 9.39], [1.51, 14.31, 1.97], [7.47, 11.78, 0.8], [8.78, 14.89, 14.74], [1.54, 12.18, 8.84], [12.92, 0.85, 0.93], [13.2, 13.17, 3.4], [7.97, 2.78, 4.35], [4.05, 11.32, 2.65], [7.92, 10.99, 9.06], [13.34, 6.81, 7.19], [8.47, 3.65, 10.25], [9.74, 11.71, 12.36], [8.58, 14.89, 10.09], [6.99, 9.01, 12.75], [8.8, 7.2, 10.07], [7.04, 5.38, 7.07], [5.14, 7.96, 9.35], [10.02, 10.99, 3.89], [13.12, 10.75, 6.8], [10.6, 4.48, 7.24], [9.64, 6.13, 3.87], [9.97, 2.99, 1.42], [3.11, 14.53, 11.62], [9.71, 8.58, 6.68], [3.38, 2.91, 2.8], [10.3, 13.62, 6.87], [11.44, 11.53, 0.43], [6.3, 5.85, 1.85], [11.37, 1.37, 5.14], [14.19, 2.75, 12.9], [13.78, 8.37, 15.26], [0.9, 7.43, 3.09], [1.37, 8.13, 7.38], [4.32, 10.31, 6.8], [6.19, 1.64, 12.76], [12.04, 5.39, 10.89], [9.35, 14.62, 3.06], [5.74, 15.08, 3.31], [0.19, 4.28, 0.82], [5.59, 1.84, 9.22], [12.62, 12.84, 9.83], [13.0, 4.58, 3.72], [2.74, 1.84, 14.86], [12.1, 5.3, 14.89], [15.01, 0.31, 10.29], [2.99, 14.11, 5.49], [4.94, 2.36, 5.9], [0.93, 11.1, 5.01], [5.22, 13.67, 8.51], [8.1, 5.21, 14.01], [9.18, 8.36, 1.03], [6.97, 12.42, 5.39], [12.73, 8.61, 3.61], [2.48, 2.94, 11.52], [4.65, 14.1, 15.27], [10.45, 2.27, 13.04]], "La": [[6.18, 13.0, 12.23], [0.36, 10.87, 1.49], [15.27, 4.54, 9.62], [0.24, 14.99, 13.88], [14.42, 14.42, 6.7], [11.89, 9.34, 9.98], [6.39, 2.33, 0.86], [13.99, 2.69, 7.3], [5.23, 5.3, 11.8], [12.36, 14.31, 13.04]], "Ti": [[3.72, 8.85, 12.67], [2.48, 5.17, 13.82], [4.45, 6.92, 14.58], [2.4, 6.46, 11.41], [13.63, 8.06, 12.12], [0.46, 10.48, 13.77], [0.06, 7.37, 10.27], [4.82, 4.19, 14.78], [4.64, 10.76, 10.83], [2.9, 10.0, 15.15], [15.14, 12.52, 12.19], [13.21, 10.76, 12.77], [7.56, 0.17, 6.43], [1.81, 12.56, 14.41], [15.27, 5.87, 12.63], [0.95, 8.33, 12.52], [2.49, 11.38, 12.08], [3.09, 5.62, 1.12], [14.34, 12.55, 14.77], [1.69, 7.48, 15.05], [4.76, 11.14, 13.67], [2.29, 9.26, 10.39], [14.91, 10.07, 10.71], [5.49, 9.28, 0.35], [8.5, 1.76, 7.41], [3.72, 8.09, 1.62]]}}, "density": {"method": "The volume that VASP's r²SCAN gave after the learned potential's quench.", "known_error": "Against 31 measured amorphous metals it was 3% high on average, and its root-mean-square error in a change was 9%.", "g_per_cm3": 2.4}, "resistivity": {"method": "Calculated by the Kubo–Greenwood formula, in r²SCAN without spin, by our plane-wave PAW DFT code, at 500 eV on a shifted 3×3×3 mesh. The formula's delta function is broadened to a half-width of 0.1 eV at 1/e of its height. The conductivity is averaged over the axes. The structure is VASP's relaxed one, with no thermal motion, so the temperature enters only by the Fermi function. Spin–orbit coupling, localisation beyond the cell, and a real sample's impurities, voids and surfaces are left out.", "known_error": "It narrowly missed our bar on 93 measured amorphous metals with under 40% of Mn, Fe and Co. It was about 10% low on average, and the root-mean-square error of the logarithm was 26% (32% among films), against 53% for one constant. By a split made afterwards, the 71 that are based on transition metals give 21% against 28%, with 83% of clearly different pairs in the right order, where our bar is 85%. All ten that measure over 300 µΩ cm came out at 0.4 to 0.7 of that. Only one of the 93 held nitrogen, and none was a boride or phosphide of an early transition metal.", "at_300_k_microohm_cm": 172.0, "at_other_broadenings_microohm_cm": {"0.05 eV": 172.0, "0.2 eV": 174.0, "0.4 eV": 178.0}, "notes_on_the_results": {"cautions": ["Among the checked alloys that were calculated at 100 to 200 µΩ cm, one constant did as well as this method (22%), so a small difference from another such alloy may not be real."]}}, "density_of_states": {"method": "Our sums over the same levels, in r²SCAN without spin, by our plane-wave PAW DFT code, each broadened by exp(−x²/s²) with s = 0.15 eV, and counting both spins.", "known_error": "It wasn't checked against measurements. A measured Sommerfeld coefficient is larger than the bare one, by the electrons' coupling to vibrations and spins.", "at_the_fermi_level_per_ev_and_atom": 1.2}, "notes_on_the_results": {"caution": ["Some or all of this alloy's cells have partly unmixed, into domains about as wide as a cell. So the values can depend on the cell's size, and needn't be a uniform glass's."]}, "run_times": ["r²SCAN ground state and Kubo–Greenwood sums in our DFT code (100 atoms): 940 s on 16 vCPUs (AMD EPYC)."]}